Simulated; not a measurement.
{"formula": "Ir", "space_group": "Fm-3m", "property": "the elastic constants, and the bulk, shear and Young's moduli", "method": {"name": "small strains, starting from the crystal as relaxed in revPBE", "program": "our DFT code", "run_in": "revPBE", "as_run": ["Our DFT code strained the relaxed crystal, in revPBE."], "in_general": "The cell is strained slightly along each independent direction, its atoms are relaxed, and the elastic constants are read from the stresses, in the ground state's own method and magnetic order. The moduli are Hill's means for a dense polycrystal at 0 K. They say how a perfect crystal gives at first, and nothing of when it yields or breaks. Our DFT code, VASP or ABINIT gives the forces and stresses, and our own scripts fit the constants to them. Outside our DFT code they also relax the atoms, and they correct VASP's stress for its cutoff."}, "notes": ["Our DFT code strained the relaxed crystal, in revPBE."], "values": {"bulk_modulus_in_GPa": 338, "shear_modulus_in_GPa": 215, "Young's_modulus_in_GPa": 533}, "structure": {"cell": {"a": 3.882}, "sites": [["Ir", "4a", 0, 0, 0]], "relaxed_in": "revPBE", "starting_structure": "a measured one from the Crystallography Open Database"}, "notes_on_the_results": {"notes": ["Elastic constants in GPa (atoms relaxed under strains of about 2%): C₁₁ = 569, C₁₂ = 223, C₄₄ = 249.", "A polycrystal, by Hill's mean: bulk modulus 338 GPa, shear modulus 215 GPa, Young's modulus 533 GPa, Poisson's ratio 0.24."]}, "run_times": {"this_calculation": ["Our DFT code, revPBE relaxation in a fixed cell for the elastic constants, 2 runs (1 atom, 30×30×30 k-mesh, 1 step): 7 to 12 s each on 4 vCPUs (AMD EPYC)."]}}